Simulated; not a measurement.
{"formula": "HfZrO4", "space_group": "P-1", "property": "a dopant's or impurity's charge states, levels and formation energy", "of": {"defect": "interstitial Mn"}, "series": ["Guests between the atoms in HfZrO4 (P-1)", "Mn between the atoms in different crystals"], "results": {"r²SCAN": {"method": {"name": "r²SCAN supercell at one k-point, searched from several starting structures in PBEsol, corrected for its size, and set against HSE06's band edges, with the energies of the states that are stable or nearly so from a larger supercell of 144 atoms", "program": "VASP 6.6.1 for the supercells and the alignment of the band edges, and our DFT code for the host's permittivities, gap in HSE06 and competing phases, with our own scripts for the search, the relaxations and the size correction", "known_error": "As it's run here, against 10 measured levels of interstitials (all in Si or Ge), this method was 0.08 eV off on average, or 7% of the gap (18% at worst), where guessing mid-gap is 27% off. Any that it didn't find in the gap (2) count as at its edge. That passed our mark. The tests of the method as it's run here weren't blind: the calculation, and our rules for which values count, were refined after results on those cases had been seen, though nothing was fitted to them. Formation energies were checked only for 8 interstitial 3d metals in Si, and were 0.43 eV (16%) from measured ones on average, and mostly too low.", "formation_energies": "They are VASP's, all lowered by 0.14 eV, which is our DFT code's difference from it on single points at a charge of +2, each with its own elements. That is because VASP's PAW files here are lighter. At a charge of −2 the shifted energy still lies about 0.15 eV below our DFT code's."}, "values": {"host_band_gap_in_HSE06_eV": 5.38, "stable_charges": [4, 3, 2, 1, 0, -1, -2], "transition_levels": [{"charges": "+4/+3", "above_valence_band_eV": 0.68, "below_conduction_band_eV": 4.7}, {"charges": "+3/+2", "above_valence_band_eV": 2.22, "below_conduction_band_eV": 3.16}, {"charges": "+2/+1", "above_valence_band_eV": 3.92, "below_conduction_band_eV": 1.46}, {"charges": "+1/0", "above_valence_band_eV": 4.45, "below_conduction_band_eV": 0.92}, {"charges": "0/-1", "above_valence_band_eV": 4.63, "below_conduction_band_eV": 0.75}, {"charges": "-1/-2", "above_valence_band_eV": 5.1, "below_conduction_band_eV": 0.28}], "formation_energy_with_fermi_level_at_valence_band_top_eV": {"+4": -7.61, "+3": -6.93, "+2": -4.71, "+1": -0.79, "0": 3.66, "-1": 8.29, "-2": 13.39, "-3": 18.9}, "formation_energy_with_fermi_level_in_mid_gap_eV": 0.67, "growth_for_these_energies": {"favours_the_defect": "most", "chemical_potentials_from_elements_at_0_K_eV": {"Mn": 0.0}, "in_equilibrium_with": ["elemental Mn"]}, "unpaired_electrons": {"+4": 3, "+3": 4, "+2": 3, "+1": null, "0": 3, "-1": 2, "-2": 1}}, "bader_charges": {"method": "Bader's partition of r²SCAN's density in our DFT code, on VASP's structures and spins, in units of e. They are usually much smaller than formal charges.", "by_the_cell's_charge": {"+4": {"guest": 1.87, "nearest_neighbours": [{"element": "O", "count": 5, "mean_charge": -1.23, "in_the_perfect_crystal": -1.34}]}, "+3": {"guest": 1.66, "nearest_neighbours": [{"element": "O", "count": 4, "mean_charge": -1.28, "in_the_perfect_crystal": -1.33}]}, "+2": {"guest": 1.32, "nearest_neighbours": [{"element": "O", "count": 4, "mean_charge": -1.31, "in_the_perfect_crystal": -1.33}]}, "+1": {"guest": 0.98, "nearest_neighbours": [{"element": "O", "count": 4, "mean_charge": -1.33, "in_the_perfect_crystal": -1.33}]}, "0": {"guest": 0.87, "nearest_neighbours": [{"element": "Zr", "count": 1, "mean_charge": 2.41, "in_the_perfect_crystal": 2.69}, {"element": "O", "count": 5, "mean_charge": -1.36, "in_the_perfect_crystal": -1.34}]}, "−1": {"guest": 0.54, "nearest_neighbours": [{"element": "O", "count": 4, "mean_charge": -1.36, "in_the_perfect_crystal": -1.35}]}, "−2": {"guest": 0.28, "nearest_neighbours": [{"element": "O", "count": 4, "mean_charge": -1.36, "in_the_perfect_crystal": -1.35}]}}}, "second_code": {"method": "Our DFT code repeated the stable states in r²SCAN as single points on VASP's structures and spins, with its own PAW files and its own energies of the elements. It then searched each for a lower electronic state, with the spin free and the atoms held. The structures, the band edges, any change in a larger supercell and any hydrogen-like estimate are taken from the first calculation, so those aren't checked.", "levels_above_valence_band": {"(+4/+3)": {"VASP_eV": 0.68, "dft_eV": 0.76, "difference_as_percent_of_the_gap": 1.5}, "(+3/+2)": {"VASP_eV": 2.22, "dft_eV": 2.24, "difference_as_percent_of_the_gap": 0.4}, "(+2/+1)": {"VASP_eV": 3.92, "dft_eV": 3.96, "difference_as_percent_of_the_gap": 0.8}, "(+1/0)": {"VASP_eV": 4.45, "dft_eV": 4.55, "difference_as_percent_of_the_gap": 1.7}, "(0/−1)": {"VASP_eV": 4.63, "dft_eV": 4.62, "difference_as_percent_of_the_gap": -0.1}, "(−1/−2)": {"VASP_eV": 5.1, "dft_eV": 5.12, "difference_as_percent_of_the_gap": 0.4}}, "formation_energy_from_the_elements_in_mid_gap": {"VASP_eV": 0.81, "dft_eV": 0.67, "difference_as_percent": -17.3}, "search_by_charge": {"+4": "It found no state more than 0.05 eV lower.", "+3": "It found no state more than 0.05 eV lower.", "+2": "It found no state more than 0.05 eV lower.", "+1": "It found no state more than 0.05 eV lower.", "0": "It found no state more than 0.05 eV lower.", "−1": "It found no state more than 0.05 eV lower.", "−2": "It found no state more than 0.05 eV lower."}}}, "HSE06": {"method": {"name": "HSE06 supercell at one k-point, with the atoms relaxed from where r²SCAN left them after a search in PBEsol, and also from where the other hybrid did, and corrected for its size, with r²SCAN's changes of energy in a larger supercell of 144 atoms", "program": "Our DFT code, after the semilocal runs in VASP 6.6.1, with our own scripts for the search, the relaxations and the size correction", "known_error": "As it's run here, against 9 measured levels of interstitials (all in Si or Ge), this method was 0.13 eV off on average, or 12% of the gap (28% at worst), where guessing mid-gap is 26% off. Any that it didn't find in the gap (2) count as at its edge. That missed our pass mark, since it lacked over a fifth of the levels. It gave no value for 1 more. The tests of the method as it's run here weren't blind: the calculation, and our rules for which values count, were refined after results on those cases had been seen, though nothing was fitted to them."}, "values": {"host_band_gap_eV": 5.45, "stable_charges": [4, 3, 2, 1, 0, -1], "transition_levels": [{"charges": "+4/+3", "above_valence_band_eV": 0.25, "below_conduction_band_eV": 5.2}, {"charges": "+3/+2", "above_valence_band_eV": 2.24, "below_conduction_band_eV": 3.21}, {"charges": "+2/+1", "above_valence_band_eV": 4.0, "below_conduction_band_eV": 1.45}, {"charges": "+1/0", "above_valence_band_eV": 4.7, "below_conduction_band_eV": 0.75}, {"charges": "0/-1", "above_valence_band_eV": 4.93, "below_conduction_band_eV": 0.52}], "capture_of_a_carrier": {"charge_before": 3, "captures": "electron", "zero_phonon_line_eV": 3.21, "relaxation_energy_eV": 1.16, "mean_phonon_energy_meV": null, "huang_rhys_factor": null, "classical_barrier_to_nonradiative_capture_eV": null, "emission_peak_if_radiative_eV": 2.04, "emission_width_at_300_K_eV": 0.69}}}, "DD-RSH-CAM": {"method": {"name": "DD-RSH-CAM supercell at one k-point, with the atoms relaxed from where r²SCAN left them after a search in PBEsol, and also from where the other hybrid did, and corrected for its size, with r²SCAN's changes of energy in a larger supercell of 144 atoms", "program": "Our DFT code, after the semilocal runs in VASP 6.6.1, with our own scripts for the search, the relaxations and the size correction", "known_error": "As it's run here, against 9 measured levels of interstitials (all in Si or Ge), this method was 0.23 eV off on average, or 20% of the gap (54% at worst), and mostly too high, where guessing mid-gap is 26% off. Any that it didn't find in the gap (2) count as at its edge. That missed our pass mark, since it lacked over a fifth of the levels. It gave no value for 1 more. The tests of the method as it's run here weren't blind: the calculation, and our rules for which values count, were refined after results on those cases had been seen, though nothing was fitted to them."}, "values": {"host_band_gap_eV": 6.53, "stable_charges": [4, 3, 2, 1, 0, -1], "transition_levels": [{"charges": "+4/+3", "above_valence_band_eV": 0.3, "below_conduction_band_eV": 6.23}, {"charges": "+3/+2", "above_valence_band_eV": 3.35, "below_conduction_band_eV": 3.18}, {"charges": "+2/+1", "above_valence_band_eV": 4.34, "below_conduction_band_eV": 2.18}, {"charges": "+1/0", "above_valence_band_eV": 5.37, "below_conduction_band_eV": 1.15}, {"charges": "0/-1", "above_valence_band_eV": 5.86, "below_conduction_band_eV": 0.67}], "capture_of_a_carrier": {"charge_before": 2, "captures": "hole", "zero_phonon_line_eV": 3.35, "relaxation_energy_eV": 1.15, "mean_phonon_energy_meV": null, "huang_rhys_factor": null, "classical_barrier_to_nonradiative_capture_eV": null, "emission_peak_if_radiative_eV": 2.2, "emission_width_at_300_K_eV": 0.69}}}}, "formation_energy_from_the_elements_in_mid_gap": {"about": "The guest comes from its element at 0 K, and any atom that it replaces returns to its own, so no compound limits their chemical potentials. The Fermi level is in the middle of HSE06's gap, and each method has its own lowest charge there. The elements have r²SCAN's structures and magnetic orders in each method, but for weak moments and moves worth under 0.05 eV, and any change that r²SCAN found in a larger supercell is added in each, except as the notes on HSE06 say. Unless it's noted otherwise, the r²SCAN and rev-vdW-DF2 values are VASP's, shifted by our DFT code's difference from it on single points in r²SCAN. The HSE06 value comes from the same code and supercells as its levels, with no dispersion forces. The rev-vdW-DF2 value comes from single points in VASP on r²SCAN's structures and spins, at each charge within 0.5 eV of the lowest in r²SCAN. HSE06's and rev-vdW-DF2's formation energies haven't been checked against measurements. HSE06's value rests on elemental Mn, and a hybrid is poorly suited to a magnetic metal.", "r²SCAN": {"program": "VASP, shifted towards our DFT code", "charge": 2, "energy_eV": 0.67}, "HSE06": {"program": "our DFT code", "charge": 2, "energy_eV": 0.47, "by_charge_with_fermi_level_at_valence_band_top_eV": {"+4": -7.48, "+3": -7.23, "+2": -4.98, "+1": -0.99, "0": 3.71, "−1": 8.65}}, "rev-vdW-DF2": {"program": "VASP, shifted towards our DFT code", "charge": 2, "energy_eV": 1.09}, "agreement": {"on_the_sign": "they agree", "spread_eV": 0.62, "spread_as_percent_of_the_mean_size": 83}}, "explaining_quantities": {"about": "These are for the first supercell, and the charges that came out stable, except those whose energy is only an estimate. Each functional relaxes from the last one's structure, and stops once it's predicted to gain under 8 meV more (16 in r²SCAN, after its first step), so distances may be a few hundredths of an Å off its own minimum, or still the last one's. One k-point can split bonds that should be equal, by as much as 6% for a soft centre in a narrow gap, and so a splitting of that size doesn't show a real distortion. A guest's move off its site may be false too. Orbitals are Kohn–Sham ones at the supercell's one k-point, which misses the band edges, and count from that functional's own valence-band top with no correction for the cell's charge, so they aren't transition levels. The nearest atoms needn't all be bonded.", "host_band_edges_on_r²SCAN's_structure_with_the_mean_potentials_aligned": {"r²SCAN": {"valence_band_top_eV": 0.0, "conduction_band_bottom_eV": 4.29}, "HSE06": {"valence_band_top_eV": -0.7, "conduction_band_bottom_eV": 4.68}}, "host_static_permittivity_in_r²SCAN_principal_values": [15.5, 19.6, 21.4], "r²SCAN": {"moments_and_shares": "within VASP's atomic spheres", "by_charge": {"+4": {"nearest_atoms_Å": {"O": [1.83, 1.83, 1.84, 1.85, 1.87]}, "largest_move_of_a_host_atom_Å": 0.57, "the_cell's_moment_μB": 3, "moment_on_the_guest_μB": 2.67, "highest_filled_orbital": {"eV": -0.16, "percent_on_the_guest": 4}, "lowest_empty_orbital": {"eV": 1.29, "percent_on_the_guest": 61}}, "+3": {"nearest_atoms_Å": {"O": [1.85, 1.86, 1.88, 1.89]}, "largest_move_of_a_host_atom_Å": 0.38, "the_cell's_moment_μB": 4, "moment_on_the_guest_μB": 3.52, "highest_filled_orbital": {"eV": -0.09, "percent_on_the_guest": 50}, "lowest_empty_orbital": {"eV": 2.51, "percent_on_the_guest": 70}}, "+2": {"no_atom_moved_in_this_functional": true, "nearest_atoms_Å": {"O": [1.88, 1.88, 1.91, 1.91]}, "largest_move_of_a_host_atom_Å": 0.27, "the_cell's_moment_μB": 3, "moment_on_the_guest_μB": 2.83, "highest_filled_orbital": {"eV": 1.63, "percent_on_the_guest": 66}, "lowest_empty_orbital": {"eV": 3.84, "percent_on_the_guest": 70}}, "+1": {"is_settled": false, "nearest_atoms_Å": {"O": [1.93, 1.94, 1.96, 1.96]}, "largest_move_of_a_host_atom_Å": 0.22, "the_cell's_moment_μB": 2, "moment_on_the_guest_μB": 2.08, "highest_filled_orbital": {"eV": 3.13, "percent_on_the_guest": 75}, "lowest_empty_orbital": {"eV": 4.29, "percent_on_the_guest": 4}}, "0": {"nearest_atoms_Å": {"O": [2.03, 2.04, 2.19, 2.19, 2.21], "Zr": [2.45]}, "largest_move_of_a_host_atom_Å": 0.24, "the_cell's_moment_μB": 3, "moment_on_the_guest_μB": 3.37, "highest_filled_orbital": {"eV": 3.47, "percent_on_the_guest": 41}, "lowest_empty_orbital": {"eV": 4.36, "percent_on_the_guest": 15}}, "-1": {"nearest_atoms_Å": {"O": [1.92, 2.0, 2.04, 2.28]}, "largest_move_of_a_host_atom_Å": 0.25, "the_cell's_moment_μB": 2, "moment_on_the_guest_μB": 2.59, "highest_filled_orbital": {"eV": 3.26, "percent_on_the_guest": 37}, "lowest_empty_orbital": {"eV": 4.46, "percent_on_the_guest": 10}}, "-2": {"nearest_atoms_Å": {"O": [1.94, 2.02, 2.03, 2.13]}, "largest_move_of_a_host_atom_Å": 0.29, "the_cell's_moment_μB": 1, "moment_on_the_guest_μB": 1.75, "highest_filled_orbital": {"eV": 3.66, "percent_on_the_guest": 45}, "lowest_empty_orbital": {"eV": 4.49, "percent_on_the_guest": 1}}}}, "HSE06": {"moments_and_shares": "Hirshfeld's and Voronoi's, in our DFT code", "by_charge": {"+4": {"nearest_atoms_Å": {"O": [1.81, 1.82, 1.83, 1.83, 1.86]}, "largest_move_of_a_host_atom_Å": 0.6, "the_cell's_moment_μB": 3, "moment_on_the_guest_μB": 2.67, "highest_filled_orbital": {"eV": -0.18, "percent_on_the_guest": 0}, "lowest_empty_orbital": {"eV": 2.45, "percent_on_the_guest": 52}}, "+3": {"nearest_atoms_Å": {"O": [1.84, 1.86, 1.87, 1.87]}, "largest_move_of_a_host_atom_Å": 0.38, "the_cell's_moment_μB": 4, "moment_on_the_guest_μB": 3.5, "highest_filled_orbital": {"eV": -0.15, "percent_on_the_guest": 1}, "lowest_empty_orbital": {"eV": 3.96, "percent_on_the_guest": 57}}, "+2": {"nearest_atoms_Å": {"O": [1.89, 1.89, 1.9, 1.9]}, "largest_move_of_a_host_atom_Å": 0.27, "the_cell's_moment_μB": 3, "moment_on_the_guest_μB": 2.77, "highest_filled_orbital": {"eV": 1.71, "percent_on_the_guest": 63}, "lowest_empty_orbital": {"eV": 5.41, "percent_on_the_guest": 30}}, "+1": {"nearest_atoms_Å": {"O": [2.03, 2.03, 2.05, 2.05], "Zr": [2.5, 2.5]}, "largest_move_of_a_host_atom_Å": 0.24, "the_cell's_moment_μB": 4, "moment_on_the_guest_μB": 3.72, "highest_filled_orbital": {"eV": 2.92, "percent_on_the_guest": 52}, "lowest_empty_orbital": {"eV": 5.39, "percent_on_the_guest": 5}}, "0": {"nearest_atoms_Å": {"O": [2.03, 2.05, 2.17, 2.19, 2.21], "Zr": [2.46]}, "largest_move_of_a_host_atom_Å": 0.25, "the_cell's_moment_μB": 3, "moment_on_the_guest_μB": 3.54, "highest_filled_orbital": {"eV": 4.08, "percent_on_the_guest": 28}, "lowest_empty_orbital": {"eV": 5.58, "percent_on_the_guest": 7}}, "-1": {"nearest_atoms_Å": {"O": [2.04, 2.05, 2.16, 2.21, 2.3], "Zr": [2.48]}, "largest_move_of_a_host_atom_Å": 0.24, "the_cell's_moment_μB": 2, "moment_on_the_guest_μB": 3.29, "highest_filled_orbital": {"eV": 4.11, "percent_on_the_guest": 24}, "lowest_empty_orbital": {"eV": 5.66, "percent_on_the_guest": 1}}}}, "DD-RSH-CAM": {"moments_and_shares": "Hirshfeld's and Voronoi's, in our DFT code", "by_charge": {"+4": {"nearest_atoms_Å": {"O": [1.8, 1.82, 1.82, 1.82, 1.85]}, "largest_move_of_a_host_atom_Å": 0.63, "the_cell's_moment_μB": 3, "moment_on_the_guest_μB": 2.92, "highest_filled_orbital": {"eV": -0.18, "percent_on_the_guest": 0}, "lowest_empty_orbital": {"eV": 3.31, "percent_on_the_guest": 48}}, "+3": {"nearest_atoms_Å": {"O": [1.84, 1.85, 1.86, 1.87]}, "largest_move_of_a_host_atom_Å": 0.38, "the_cell's_moment_μB": 4, "moment_on_the_guest_μB": 3.65, "highest_filled_orbital": {"eV": -0.16, "percent_on_the_guest": 0}, "lowest_empty_orbital": {"eV": 5.56, "percent_on_the_guest": 44}}, "+2": {"nearest_atoms_Å": {"O": [1.89, 1.89, 1.9, 1.9]}, "largest_move_of_a_host_atom_Å": 0.27, "the_cell's_moment_μB": 3, "moment_on_the_guest_μB": 2.88, "highest_filled_orbital": {"eV": 1.9, "percent_on_the_guest": 63}, "lowest_empty_orbital": {"eV": 6.49, "percent_on_the_guest": 4}}, "+1": {"nearest_atoms_Å": {"O": [2.02, 2.02, 2.05, 2.05], "Zr": [2.51, 2.51]}, "largest_move_of_a_host_atom_Å": 0.25, "the_cell's_moment_μB": 4, "moment_on_the_guest_μB": 4.0, "highest_filled_orbital": {"eV": 3.86, "percent_on_the_guest": 39}, "lowest_empty_orbital": {"eV": 6.3, "percent_on_the_guest": 6}}, "0": {"nearest_atoms_Å": {"O": [2.02, 2.04, 2.12, 2.12, 2.25], "Zr": [2.47]}, "largest_move_of_a_host_atom_Å": 0.31, "the_cell's_moment_μB": 3, "moment_on_the_guest_μB": 4.02, "highest_filled_orbital": {"eV": 4.56, "percent_on_the_guest": 14}, "lowest_empty_orbital": {"eV": 6.66, "percent_on_the_guest": 2}}, "-1": {"nearest_atoms_Å": {"O": [2.04, 2.06, 2.13, 2.18, 2.28], "Zr": [2.5]}, "largest_move_of_a_host_atom_Å": 0.28, "the_cell's_moment_μB": 2, "moment_on_the_guest_μB": 3.85, "highest_filled_orbital": {"eV": 4.62, "percent_on_the_guest": 20}, "lowest_empty_orbital": {"eV": 6.74, "percent_on_the_guest": 0}}}}}, "structure": {"host": {"relaxed_in": "r²SCAN", "relaxed_by": "our DFT code", "cell": {"a": 5.133, "b": 5.204, "c": 5.312, "alpha": 89.89, "beta": 80.57, "gamma": 89.85}, "sites": [["Hf", "2i", 0.2229, 0.4587, 0.2084], ["Zr", "2i", 0.2246, 0.0427, 0.7095], ["O", "2i", 0.0505, 0.7554, 0.9784], ["O", "2i", 0.052, 0.7403, 0.4782], ["O", "2i", 0.4289, 0.167, 0.3435], ["O", "2i", 0.4318, 0.3345, 0.8447]], "starting_structure": "an ordered model of a disordered alloy, made by putting other elements into a structure from the Materials Project or the Crystallography Open Database and relaxing it with the learned potential PET-OMat"}, "defect_in_r²SCAN": {"supercell_vectors_Å": [[-6.006, 5.199, -5.218], [-6.042, -5.209, -5.214], [-3.35, 0.023, 10.493]], "the_16_nearest_atoms_from_the_guest_by_charge_Å": {"+4": [["O", -0.11, 0.86, -1.62], ["O", -0.73, -1.5, -0.77], ["O", -0.25, -0.65, 1.71], ["O", 1.67, -0.81, 0.04], ["O", 0.35, 1.66, 0.8], ["Hf", 1.79, 0.43, 1.84], ["O", -2.39, 1.27, -0.06], ["Hf", -2.16, -0.1, -1.65], ["Zr", -1.51, -2.37, 1.19], ["Zr", 1.17, 2.61, -1.08], ["O", 2.73, 1.43, -0.02], ["Zr", 1.08, -2.75, -1.12], ["O", -3.04, -1.16, 0.13], ["O", 1.69, -1.22, -2.51], ["O", 0.27, -3.3, 0.83], ["Zr", -1.45, 2.94, 1.16]], "+3": [["O", -0.67, -1.55, -0.78], ["O", -0.11, 0.87, -1.64], ["O", -0.14, -0.72, 1.73], ["O", 0.38, 1.66, 0.82], ["O", 2.07, -1.05, 0.16], ["Hf", 1.84, 0.35, 1.79], ["Hf", -2.1, -0.11, -1.64], ["O", -2.45, 1.31, -0.09], ["Zr", -1.45, -2.38, 1.18], ["Zr", 1.19, 2.57, -1.07], ["O", 2.74, 1.38, -0.02], ["Zr", 1.14, -2.77, -1.09], ["O", -2.98, -1.16, 0.13], ["O", 1.71, -1.23, -2.47], ["Zr", -1.4, 2.92, 1.16], ["O", 0.32, -3.36, 0.83]], "+2": [["O", -0.06, 0.82, 1.68], ["O", 0.05, -0.82, -1.69], ["O", -0.47, 1.67, -0.8], ["O", 0.46, -1.67, 0.8], ["Zr", 1.9, -0.21, 1.65], ["Zr", -1.9, 0.2, -1.65], ["O", 2.34, 1.27, 0.11], ["O", -2.35, -1.28, -0.12], ["Hf", 1.29, -2.46, -1.11], ["Hf", -1.3, 2.46, 1.1], ["O", 2.82, -1.3, -0.1], ["O", -2.83, 1.29, 0.09], ["Hf", 1.29, 2.82, -1.11], ["Hf", -1.3, -2.83, 1.11], ["O", -1.86, -1.34, 2.5], ["O", 1.86, 1.35, -2.51]], "+1, not settled": [["O", 0.45, -1.69, 0.81], ["O", -0.47, 1.69, -0.81], ["O", -0.02, -0.89, -1.74], ["O", 0.0, 0.88, 1.75], ["Zr", 1.85, -0.2, 1.63], ["Zr", -1.87, 0.19, -1.62], ["O", 2.36, 1.3, 0.13], ["O", -2.39, -1.31, -0.12], ["Hf", 1.26, -2.42, -1.08], ["Hf", -1.28, 2.41, 1.09], ["O", 2.85, -1.3, -0.08], ["O", -2.87, 1.3, 0.09], ["Hf", 1.28, 2.83, -1.1], ["Hf", -1.3, -2.84, 1.1], ["O", 1.84, 1.34, -2.5], ["O", -1.87, -1.35, 2.5]], "0": [["O", 0.4, 1.2, 1.59], ["O", 0.96, -1.68, 0.64], ["O", -1.87, -1.08, -0.38], ["O", -0.04, 1.92, -1.06], ["O", 0.42, -0.68, -2.05], ["Zr", -1.38, 0.45, -1.98], ["Zr", 2.19, 0.04, 1.28], ["O", -2.4, 1.5, -0.17], ["O", -1.41, -1.12, 2.23], ["Hf", -0.85, 2.66, 0.82], ["Hf", -0.84, -2.67, 0.85], ["Hf", 1.66, -2.18, -1.35], ["O", 2.84, 1.54, -0.16], ["Zr", -3.04, 0.01, 1.26], ["O", -0.06, -3.26, -1.06], ["O", 3.27, -1.08, -0.39]], "-1": [["O", 0.81, 1.37, 1.07], ["O", -1.52, -0.96, -0.87], ["O", 1.32, -1.55, 0.16], ["O", -1.05, -1.04, 1.74], ["Zr", -0.98, 0.61, -2.32], ["Zr", 2.51, 0.15, 0.78], ["Hf", -0.5, -2.6, 0.34], ["O", 0.81, -0.52, -2.52], ["Zr", -2.63, 0.19, 0.75], ["Hf", -0.55, 2.7, 0.24], ["O", 0.22, 2.22, -1.68], ["O", -2.26, 1.74, -0.74], ["Zr", -0.02, 0.62, 2.99], ["O", -1.61, 1.71, 2.02], ["O", 1.72, -0.43, 2.68], ["Hf", 1.99, -2.06, -1.87]], "-2": [["O", 0.92, 1.48, 0.85], ["O", 1.35, -1.5, -0.13], ["O", -1.44, -0.93, -1.08], ["O", -1.05, -1.08, 1.51], ["Zr", 2.54, 0.19, 0.52], ["Hf", -0.45, -2.58, 0.09], ["Zr", -2.59, 0.22, 0.53], ["Zr", 0.02, 0.61, 2.61], ["Zr", -0.85, 0.64, -2.49], ["Hf", -0.47, 2.7, -0.04], ["O", 0.89, -0.49, -2.8], ["O", -2.2, 1.75, -0.99], ["O", -1.64, 1.79, 1.75], ["O", 0.27, 2.31, -1.98], ["O", 1.82, -0.41, 2.43], ["Hf", 2.04, -2.03, -2.12]]}}}, "notes": {"on all the methods": ["Charges from +5 to −3 were calculated, in a supercell of 72 atoms whose images lie 9.5 Å apart. There, at one mean-value k-point, away from Γ, VASP relaxed 327 defect structures with PBEsol, and then, with r²SCAN, the best at each charge that the defect held. A relaxation stops, often at its first step in the second functional, once it is predicted to gain under 4 meV more in the first or 8 meV in the second (16 after its first step), and that gain is counted. One that runs out of steps may have up to 50 meV left. The size correction (after Kumagai and Oba) uses a static permittivity of 16 to 21 by axis. Of the structures in PBEsol, 192 began from random places, at charges of +4, +3, +2, +1, 0, −1, −2 and −3, and one of these came to no usable end. An earlier best structure at each such charge was also relaxed further in PBEsol, towards a tolerance of 0.2 meV. Where PBEsol left other forms near the best there, the lowest few were relaxed in r²SCAN too. Last, eight in PBEsol began from the best structure of a nearby charge. That stage, with its finds carried to nearby charges, lowered the first supercell's own state by 0.07 eV at +2, 0.10 eV at +1 and 0.08 eV at 0. Since the first supercell's size can decide between close structures, four more of them, at charges of +3, 0 and −1, were relaxed in r²SCAN in a larger one too. No clearly lower state came of that.", "Only its likeliest places and some random ones were calculated, so a lower one may have been missed.", "A guest that takes a host atom's site, and leaves that atom between the others, can count as this defect too, but the search often misses such forms. The values aren't compared with those of the two as separate defects, which may cost less.", "Only the nearest neighbours are listed, so longer bonds may be left out.", "Every value leaves out spin–orbit coupling, which in r²SCAN hardly changes the host's gap.", "The host was relaxed with its symmetry kept. On a coarser k-mesh that both codes took, VASP's gap with the supercell's PAW files differs from our DFT code's in HSE06 by −0.027 eV (−0.5%), and in DD-RSH-CAM by −0.047 eV (−0.7%). The conduction-band bottom is set by our DFT code's gap, so depths below it from VASP's cells would change by as much against VASP's own.", "DD-RSH-CAM's share of exact exchange comes from the electronic permittivity in r²SCAN, and wasn't made self-consistent. Fitted to the screening in the random-phase approximation on r²SCAN's bands, its inverse range is 1.49 Å⁻¹.", "The search can still miss a lower structure. In 91 settled defects of a random sample, twelve further random starting structures at each charge that they held lowered the least energy at some Fermi level by over 0.1 eV in 11, in r²SCAN's first supercell. The median of those falls was 0.4 eV (17% of the gap), and the largest 1.9 eV. Counting unstable charges too, 27 of 424 states fell by over 0.1 eV. This record's search had one more round than was tested there, and how often that still misses a structure wasn't measured.", "At a charge of +2, +1 and 0, the search's last stage replaced its earlier state, for a gain of under 0.5 eV. That earlier state could still be the lower in a larger supercell or a hybrid.", "To scale any error here, 0.1 eV is 1.9% of this crystal's gap in HSE06. The tests and other runs of ours that the methods' notes cite mostly used earlier builds of the programs."], "on r²SCAN": ["Aligned by the mean electrostatic potential, HSE06's valence-band top lies 0.70 eV below r²SCAN's, and its conduction-band bottom 0.39 eV above r²SCAN's, whose gap is 4.29 eV with the supercell's settings. Unless it is said below, a deep level stays put while those edges move, so its depth changes by that edge's shift.", "With r²SCAN, VASP also relaxed the states that are stable or nearly so in a larger supercell, of 144 atoms whose images lie 12.4 Å apart, and corrected them likewise. That changed their energies by −0.06 eV at +4, +0.01 eV at +3, −0.02 eV at +2, −0.02 eV at +1, −0.17 eV at 0, 0.00 eV at −1, −0.04 eV at −2 and −0.04 eV at −3. The results include those changes, while the structures and the relaxation that follows a capture are the first cell's. Any other charge takes the change of the nearest one that was repeated. Counting from the valence-band top, the first cell alone gave (+4/+3) at 0.61 eV; (+3/+2) at 2.25 eV; (+2/+1) at 3.92 eV; (+1/−1) at 4.53 eV; (−1/−2) at 5.13 eV. A still larger cell might move (+1/0) and (0/−1) by up to as much again, either way. For the charge 0 the larger cell seems to have fallen into a lower form. Relaxed again in r²SCAN from HSE06's structure, the first cell reaches a like one, 0.16 eV below its earlier state. So at that charge r²SCAN's structure, orbitals and any capture are that form's, as are any single points on it, while its energy is still the larger cell's.", "At a charge of +3, with four unpaired electrons and 92% of the atoms' spin on one Mn, it has 4 O at 1.85 to 1.89 Å. At a charge of +2, with three unpaired electrons and 92% of the atoms' spin on one Mn, it has 4 O at 1.88 to 1.91 Å. At a charge of +4, with three unpaired electrons and 91% of the atoms' spin on one Mn, it has 5 O at 1.83 to 1.87 Å. At a charge of +1, with two unpaired electrons and 89% of the atoms' spin on one Mn, it has 4 O at 1.93 to 1.96 Å. At a charge of 0, with three unpaired electrons and 81% of the atoms' spin on one Mn, it has 5 O at 2.03 to 2.21 Å and 1 Zr at 2.45 Å.", "At a charge of −3 it or the atoms near it can rearrange, but the best such structure that was found misses being stable by 0.13 eV where it comes nearest: it has 4 O at 1.96 to 2.09 Å.", "Of that relaxation, 0.30 eV is the correction for the cell's size, mostly for the ions' polarisation beyond it. The motion and its forces are only those within the cell. An atom moves by 1.5 Å or more, even to the nearest copy of the final structure. Any error in HSE06's gap passes into these energies. One pair of parabolas doesn't describe so long a move, so the phonons' energy, the Huang–Rhys factor and the barrier can't be trusted. This isn't the light of a transition within Mn's own d or f shells, which wasn't calculated. The electron is taken from its band's edge, though by this method it first traps itself in this crystal, by 0.17 eV, which would lower the zero-phonon line by as much. In our tests of an earlier version of this method in GaN, emission peaks were 0.15 to 0.9 eV too low, or 4 to 26% of its gap.", "At a charge of +5 at least one starting structure didn't settle, or moved atoms too far out for this cell, and is left out. Where Mn has a partly filled d or f shell, its levels are less sure, since r²SCAN misplaces such a shell. The spin isn't settled, since in the first supercell, with four unpaired electrons the charge of +1 lies only about 0.03 eV higher than with two. That near the conduction-band bottom, and at so high a charge, (−1/−2) may not lie in the gap at all, given the error of the correction for the cell's size.", "With the Fermi level less than 2.35 eV above the valence-band top its energy is below zero, so it would form until it had pushed the Fermi level back.", "The size correction reaches 2.3 eV in the first supercell, so the energy at a charge of +4 is less sure. The level (+4/+3) lies inside r²SCAN's own valence band, and would leave the gap if it moved with that edge to HSE06's. The level (−1/−2) lies inside r²SCAN's own conduction band, and would leave the gap if it moved with that edge to HSE06's. By this method, the last electron at a charge of −2 is bound hardly more deeply, if at all, than one that traps itself in the perfect crystal, which gains 0.17 eV with its self-interaction avoided. So it may belong or pass to the host, and that charge may not be stable. The charge 0 is stable by only 0.09 eV, which is within this method's error, so it may not be stable at all. Its structure at a charge of −1 and −2 isn't described here, and may differ by bonds that are broken or made. HSE06 often makes so wide a gap too narrow, by a few tenths of an eV or, in the widest, by over 2 eV, so levels may lie further from one edge or both than is given, and one just inside the true gap may be missed. The edges' error also passes into the formation energies of charged states, and of those with a shallow or localised carrier.", "The chemical potentials rest on energies at 0 K in r²SCAN, by our DFT code, of the elements, the host and any competing phases, each relaxed within its symmetry and searched for lower magnetic states in small cells. Those phases were picked from lists of known and predicted crystals by earlier calculations and learned potentials' estimates, so one may have been missed. Unmeasured cells that seem to be only the host with a little of the guest weren't counted."], "on HSE06": ["Our DFT code then relaxed the perfect cell and twelve of the defect's structures in HSE06, on the same lattice. The perfect cell's atoms moved by up to 0.02 Å, which gained 0.10 eV, and the defect's structures were given the same moves beforehand. The valence-band top and the gap of 5.45 eV are HSE06's by our DFT code for the crystal's own cell, whose atoms were relaxed likewise, but on a k-mesh and with its symmetry kept. That widened the gap by 0.07 eV.", "At each structure's end our DFT code searched for a lower electronic state, with the net spin free. The atoms were held in that search, so it can miss a state that is lower only once they have moved. At a charge of −3 the state that counts is that search's, with opposed moments and no net spin, and lies 0.30 eV below the state with no net spin from which the search began, which is part of its gain on relaxing.", "At a charge of −3 the defect was also relaxed from the structure and spin that it has in DD-RSH-CAM, which gave no clearly lower state that it holds tightly. At a charge of −1 the defect was also relaxed from the structure and spin that it has in DD-RSH-CAM, which gave the state that counts, whose gain on relaxing is from there.", "With r²SCAN, VASP also relaxed the states that are stable or nearly so in a larger supercell, of 144 atoms whose images lie 12.4 Å apart, and corrected them likewise. That changed their energies by −0.06 eV at +4, +0.01 eV at +3, −0.02 eV at +2, −0.02 eV at +1, −0.17 eV at 0, 0.00 eV at −1, −0.04 eV at −2 and −0.04 eV at −3. HSE06 wasn't run in that cell, and its energies at those charges are given the same changes. A still larger cell might move a level by up to as much again, either way. Any other charge takes the change of the nearest one that was repeated. An exception is a charge of 0, where HSE06's energy is changed by −0.01 eV instead. There the larger cell seems to have fallen into a lower form that HSE06's cell already has, and whose gain would otherwise count twice. Relaxed in r²SCAN from HSE06's structure, and corrected likewise, the first cell too ends below its earlier energy, by at least the part that is left out.", "As the Fermi level rises through the gap, the defect's charge goes from +4 to +3, then +2, then +1, then 0, then −1. (+4/+3) lies 0.25 eV above the valence-band top and 5.20 eV below the conduction-band bottom. (+3/+2) lies 2.24 eV above the valence-band top and 3.21 eV below the conduction-band bottom. (+2/+1) lies 4.00 eV above the valence-band top and 1.45 eV below the conduction-band bottom. (+1/0) lies 4.70 eV above the valence-band top and 0.75 eV below the conduction-band bottom. (0/−1) lies 4.93 eV above the valence-band top and 0.52 eV below the conduction-band bottom.", "Counting from the valence-band top, the study from r²SCAN's energies, in HSE06's gap of 5.38 eV on r²SCAN's structure, has (+4/+3) at 0.68 eV; (+3/+2) at 2.22 eV; (+2/+1) at 3.92 eV; (+1/0) at 4.45 eV; (0/−1) at 4.63 eV; (−1/−2) at 5.10 eV.", "At a charge of +3, with four unpaired electrons and 87% of the atoms' spin on one Mn, it has 4 O at 1.84 to 1.87 Å. At a charge of +4, with three unpaired electrons and 88% of the atoms' spin on one Mn, it has 5 O at 1.81 to 1.86 Å. At a charge of +2, with three unpaired electrons and 90% of the atoms' spin on one Mn, it has 4 O at 1.89 Å. At a charge of +1, with four unpaired electrons and 87% of the atoms' spin on one Mn, it has 4 O at 2.04 Å. At a charge of 0, with three unpaired electrons and 77% of the atoms' spin on one Mn, it has 5 O at 2.03 to 2.21 Å and 1 Zr at 2.46 Å.", "At a charge of −3 it can rearrange, but the best such structure that was found misses being stable by 0.33 eV where it comes nearest: it has 4 O at 1.93 to 2.20 Å.", "The defect's own relaxation in HSE06 gained 0.03 eV at +4, 0.02 eV at +3, 0.01 eV at +2, 0.01 eV at +1, 0.36 eV at 0, 0.09 eV at −1, 0.03 eV at −2 and 0.33 eV at −3.", "At a charge of +3 the defect can capture an electron from the conduction-band bottom, which frees 3.21 eV. The atoms then rearrange, by 28.3 amu^½ Å in mass-weighted distance, and give 1.16 eV to phonons, so the emission peaks at 2.04 eV. Of that relaxation, 0.33 eV is the correction for the cell's size, mostly for the ions' polarisation beyond it. The motion and its forces are only those within the cell. An atom moves by 1.5 Å or more, even to the nearest copy of the final structure. Any error in HSE06's gap passes into these energies. One pair of parabolas doesn't describe so long a move, so the phonons' energy, the Huang–Rhys factor and the barrier can't be trusted. This isn't the light of a transition within Mn's own d or f shells, which wasn't calculated. This hybrid's light, as it's calculated here, wasn't checked against measurement.", "At a charge of +5 at least one starting structure didn't settle, or moved atoms too far out for this cell, and is left out. Where Mn has a partly filled d or f shell, its levels are less sure, since its starting structures and spins come from semilocal functionals, and a hybrid too can misplace such a shell. That near the valence-band top, and at so high a charge, (+4/+3) may not lie in the gap at all, given the error of the correction for the cell's size.", "The charge 0 is stable by only 0.11 eV, which is within this method's error, so it may not be stable at all. HSE06 often makes so wide a gap too narrow, by a few tenths of an eV or, in the widest, by over 2 eV, so levels may lie further from one edge or both than is given, and one just inside the true gap may be missed."], "on DD-RSH-CAM": ["Our DFT code then relaxed the perfect cell and twelve of the defect's structures in DD-RSH-CAM, on the same lattice. The perfect cell's atoms moved by up to 0.06 Å, which gained 0.20 eV, and the defect's structures were given the same moves beforehand. The valence-band top and the gap of 6.53 eV are DD-RSH-CAM's by our DFT code for the crystal's own cell, whose atoms were relaxed likewise, but on a k-mesh and with its symmetry kept. That widened the gap by 0.14 eV. DD-RSH-CAM's share of exact exchange falls from 100% at short range to 21% at long range, which is the inverse of the crystal's electronic permittivity, and is half way between at 0.3 Å. Where a band edge is made of d levels whose shell isn't full, DD-RSH-CAM's gap can be far too wide: by 1 to 3 eV in the monoxides from MnO to NiO (Liu et al., 2020, J. Phys.: Condens. Matter 32, 015502). In our tests it is 0.7 eV too wide in TiO₂, whose shell is empty, and in LiCoO₂, whose cobalt has no moment, it is 6.5 eV where HSE06 gives 4.2.", "At each structure's end our DFT code searched for a lower electronic state, with the net spin free. The atoms were held in that search, so it can miss a state that is lower only once they have moved. At a charge of +1 the state that counts is that search's, with four unpaired electrons, and lies 1.00 eV below the state with two unpaired electrons from which the search began, which is part of its gain on relaxing.", "At a charge of −1 the defect was also relaxed from the structure and spin that it has in HSE06, which gave no clearly lower state that it holds tightly. At a charge of −3 the defect was also relaxed from the structure and spin that it has in HSE06, which gave the state that counts, whose gain on relaxing is from there.", "With r²SCAN, VASP also relaxed the states that are stable or nearly so in a larger supercell, of 144 atoms whose images lie 12.4 Å apart, and corrected them likewise. That changed their energies by −0.06 eV at +4, +0.01 eV at +3, −0.02 eV at +2, −0.02 eV at +1, −0.17 eV at 0, 0.00 eV at −1, −0.04 eV at −2 and −0.04 eV at −3. DD-RSH-CAM wasn't run in that cell, and its energies at those charges are given the same changes. A still larger cell might move a level by up to as much again, either way. Any other charge takes the change of the nearest one that was repeated. An exception is a charge of 0, where DD-RSH-CAM's energy is changed by −0.02 eV instead. There the larger cell seems to have fallen into a lower form that DD-RSH-CAM's cell already has, and whose gain would otherwise count twice. Relaxed in r²SCAN from DD-RSH-CAM's structure, and corrected likewise, the first cell too ends below its earlier energy, by at least the part that is left out.", "As the Fermi level rises through the gap, the defect's charge goes from +4 to +3, then +2, then +1, then 0, then −1. (+4/+3) lies 0.30 eV above the valence-band top and 6.23 eV below the conduction-band bottom. (+3/+2) lies 3.35 eV above the valence-band top and 3.18 eV below the conduction-band bottom. (+2/+1) lies 4.34 eV above the valence-band top and 2.18 eV below the conduction-band bottom. (+1/0) lies 5.37 eV above the valence-band top and 1.15 eV below the conduction-band bottom. (0/−1) lies 5.86 eV above the valence-band top and 0.67 eV below the conduction-band bottom.", "Counting from the valence-band top, the study from r²SCAN's energies, in HSE06's gap of 5.4 eV, has (+4/+3) at 0.68 eV; (+3/+2) at 2.22 eV; (+2/+1) at 3.92 eV; (+1/0) at 4.45 eV; (0/−1) at 4.63 eV; (−1/−2) at 5.10 eV.", "At a charge of +3, with four unpaired electrons and 91% of the atoms' spin on one Mn, it has 4 O at 1.84 to 1.87 Å. At a charge of +4, with three unpaired electrons and 92% of the atoms' spin on one Mn, it has 5 O at 1.80 to 1.85 Å. At a charge of +2, with three unpaired electrons and 92% of the atoms' spin on one Mn, it has 4 O at 1.89 Å. At a charge of +1, with four unpaired electrons and 86% of the atoms' spin on one Mn, it has 4 O at 2.02 to 2.05 Å. At a charge of 0, with three unpaired electrons and 74% of the atoms' spin on one Mn, it has 5 O at 2.02 to 2.25 Å.", "At a charge of −3 it can rearrange, but the best such structure that was found misses being stable by 0.04 eV where it comes nearest: it has 4 O at 1.96 to 2.23 Å.", "The defect's own relaxation in DD-RSH-CAM gained 0.13 eV at +4, 0.09 eV at +3, 0.05 eV at +2, 1.05 eV at +1, 0.91 eV at 0, 0.57 eV at −1, 0.41 eV at −2 and 0.34 eV at −3.", "At a charge of +2 the defect can capture a hole from the valence-band top, which frees 3.35 eV. The atoms then rearrange, by 28.4 amu^½ Å in mass-weighted distance, and give 1.15 eV to phonons, so the emission peaks at 2.20 eV. Of that relaxation, 0.38 eV is the correction for the cell's size, mostly for the ions' polarisation beyond it. The motion and its forces are only those within the cell. An atom moves by 1.5 Å or more, even to the nearest copy of the final structure. Any error in DD-RSH-CAM's gap passes into these energies. One pair of parabolas doesn't describe so long a move, so the phonons' energy, the Huang–Rhys factor and the barrier can't be trusted. This isn't the light of a transition within Mn's own d or f shells, which wasn't calculated. This hybrid's light, as it's calculated here, wasn't checked against measurement.", "At a charge of +5 at least one starting structure didn't settle, or moved atoms too far out for this cell, and is left out. Where Mn has a partly filled d or f shell, its levels are less sure, since its starting structures and spins come from semilocal functionals, and a hybrid too can misplace such a shell. That near the valence-band top, and at so high a charge, (+4/+3) may not lie in the gap at all, given the error of the correction for the cell's size."]}, "run_times": ["HSE06 single point, with a search for lower states, in our DFT code (72 atoms): 23 s on one H200.", "HSE06 relaxation, with a search for lower states, in our DFT code (72 atoms): 20 s on one H200.", "HSE06 band edges of the host in our DFT code (12 atoms): 26 s on 16 vCPUs (AMD EPYC).", "HSE06 relaxation of the host's own cell in our DFT code (12 atoms): 180 s on 8 vCPUs (Intel Xeon).", "HSE06 band edges of the host in our DFT code (12 atoms): 40 s on 8 vCPUs (AMD EPYC).", "HSE06 relaxation, with a search for lower states, in our DFT code, 13 runs (73 atoms): 759 to 2,479 s each on 8 vCPUs (AMD EPYC, Intel Xeon).", "DD-RSH-CAM single point, with a search for lower states, in our DFT code (72 atoms): 27 s on one H200.", "DD-RSH-CAM relaxation, with a search for lower states, in our DFT code (72 atoms): 22 s on one H200.", "DD-RSH-CAM band edges of the host in our DFT code (12 atoms): 32 s on 16 vCPUs (AMD EPYC).", "DD-RSH-CAM relaxation of the host's own cell in our DFT code (12 atoms): 278 s on 8 vCPUs (Intel Xeon).", "DD-RSH-CAM band edges of the host in our DFT code (12 atoms): 132 s on 8 vCPUs (AMD EPYC).", "DD-RSH-CAM relaxation, with a search for lower states, in our DFT code, 13 runs (73 atoms): 1,288 to 6,749 s each on 8 vCPUs (AMD EPYC, Intel Xeon).", "HSE06 single point, with a search for lower states, in our DFT code (73 atoms): 1,657 s on 8 vCPUs (Intel Xeon).", "DD-RSH-CAM single point, with a search for lower states, in our DFT code (73 atoms): 1,596 s on 8 vCPUs (Intel Xeon).", "HSE06 single point of a reference in our DFT code (29 atoms): 1,838 s on 8 vCPUs (AMD EPYC).", "r²SCAN single point, with a search for lower states, in our DFT code, 8 runs (72 to 73 atoms): 45 to 287 s each on 8 vCPUs (AMD EPYC, Intel Xeon).", "r²SCAN single point of a reference in our DFT code (29 atoms): 104 s on 8 vCPUs (AMD EPYC)."]}